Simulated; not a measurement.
{"formula": "C15H9BrCl2O", "space_group": "P-1", "property": "band gap", "method": {"name": "HSE06, without phonons or spin–orbit coupling, but for the values that name the coupling", "program": "dft", "known_error": ""}, "notes": ["Coordinates of k are in the reciprocal axes of the conventional cell."], "structure": {"cell": {"a": 5.835, "b": 7.466, "c": 14.687, "alpha": 82.67, "beta": 88.97, "gamma": 88.17}, "sites": [["C", "2i", 0.0131, 0.2953, 0.46], ["C", "2i", 0.0427, 0.4863, 0.2112], ["C", "2i", 0.0597, 0.6098, 0.6307], ["C", "2i", 0.0992, 0.3977, 0.2968], ["C", "2i", 0.1134, 0.8387, 0.3883], ["C", "2i", 0.1668, 0.7769, 0.4758], ["C", "2i", 0.1719, 0.4258, 0.802], ["C", "2i", 0.1921, 0.9415, 0.2259], ["C", "2i", 0.276, 0.5257, 0.6448], ["C", "2i", 0.265, 0.9221, 0.3174], ["C", "2i", 0.33, 0.4317, 0.7297], ["C", "2i", 0.3292, 0.0186, 0.1546], ["C", "2i", 0.3824, 0.9327, 0.735], ["C", "2i", 0.4586, 0.919, 0.825], ["C", "2i", 0.4807, 0.9866, 0.3357], ["H", "2i", 0.0626, 0.1778, 0.6318], ["H", "2i", 0.0254, 0.8938, 0.2106], ["H", "2i", 0.2663, 0.3317, 0.3077], ["H", "2i", 0.2183, 0.8794, 0.7207], ["H", "2i", 0.2714, 0.0304, 0.0844], ["H", "2i", 0.341, 0.7788, 0.5002], ["H", "2i", 0.4017, 0.529, 0.5894], ["H", "2i", 0.4943, 0.3619, 0.741], ["H", "2i", 0.4586, 0.0254, 0.5944], ["O", "2i", 0.2186, 0.2776, 0.4781], ["Br", "2i", 0.2723, 0.8095, 0.9219], ["Cl", "2i", 0.2393, 0.3084, 0.9068], ["Cl", "2i", 0.2368, 0.4893, 0.1217]], "relaxed_in": "r²SCAN+rVV10", "starting_structure": "a measured one from the Crystallography Open Database"}, "values": {"band_gap_eV": 2.89, "gap_type": "direct", "valence_top_at": "zone-boundary point k = (0.5, 0.5, 0)", "conduction_bottom_at": "zone-boundary point k = (0.5, 0.5, 0)", "least_direct_gap_eV": 2.89, "band_gap_with_spin_orbit_eV": 2.88}, "ground_state": {"method": "r²SCAN+rVV10", "program": "dft", "energy_above_hull_meV_per_atom": 230, "band_gap_eV": 2.22, "magnetic_order": "none"}, "notes_on_the_results": {"notes": ["The conduction bands are as low at the zone-boundary point k = (0.5, 0.5, 0.5), to within 0.01 eV.", "The gap with spin–orbit coupling is HSE06's, less the 0.01 eV that the coupling takes from the gap in r²SCAN on this structure.", "The remaining notes are on the crystal's structure and ground state.", "Its volume ends 6% smaller than in the measured structure from which it began. The calculation leaves out thermal and zero-point expansion."]}, "run_times": {"this_property": ["HSE06 single point with band energies (56 atoms, 18 k-points, bands at 6 k-points): 74 s on 32 vCPUs (Intel Xeon).", "r²SCAN single point, 2 runs (56 atoms): 10 s (18 k-points) and 11 s (70 k-points) on 16 vCPUs.", "r²SCAN single point with band energies, 2 runs (56 atoms, 18 k-points): 22 s (bands at 72 k-points) and 28 s (bands at 45 k-points) on 16 vCPUs (Intel Xeon).", "r²SCAN+SOC single point with band energies (56 atoms, 18 k-points, with a search for the band edges over many further k-points): 19 s on 16 vCPUs (AMD EPYC).", "Together these used 63 vCPU-minutes.", "Of these, the runs added for a study of the band edges with spin–orbit coupling (methods run: r²SCAN, r²SCAN+SOC) used 24 vCPU-minutes.", "A calculation may also rest on runs that weren't added for it."]}}